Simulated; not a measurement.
{"formula": "Mg2AgGaAl", "space_group": "P2_1/m", "property": "relaxed structure and formation energy", "method": {"name": "r²SCAN", "program": "dft", "known_error": "On alloys and other crystals with few anions or none in our tests, it missed measured formation enthalpies by 0.05 eV per atom and volumes by 1.5% on average. Its competing phases and elements may have used any of our builds. Put on one zero, their energies agreed within 0.13 meV per atom in nine of ten, but about one magnetic run in fifty ended in another state."}, "notes": ["A learned potential took the relaxation's first steps, and DFT finished it. No distortion of lower symmetry was looked for, except any that an order of spins or orbitals brings, so the crystal may be unstable against one.", "The hull is built from a list of measured and predicted phases of these elements, in the same method. Most of those were relaxed by a learned potential and then loosely by DFT, which in a few left the potential's cell as it was.", "In our tests the cohesive energies of 22 transition metals missed by 0.4 eV per atom on average, and a compound carries its elements' errors in proportion.", "The states at the Fermi level are averaged over about 0.1 eV.", "A label such as Mg1 counts that element's sites, in the structure's order.", "Our list of phases has no other structure of this formula, so none was compared."], "structure": {"cell": {"a": 6.508, "b": 4.221, "c": 7.369, "beta": 110.86}, "sites": [["Mg", "2e", 0.0302, 0.25, 0.1902], ["Mg", "2e", 0.6294, 0.25, 0.4149], ["Ag", "2e", 0.0991, 0.25, 0.6174], ["Ga", "2e", 0.6433, 0.25, 0.8028], ["Al", "2e", 0.3418, 0.25, 0.9779]], "relaxed_in": "r²SCAN", "before_relaxation": {"source": "a calculated one from the Alexandria database", "space_group": "P2_1/m", "cell": {"a": 6.776, "b": 4.143, "c": 7.366, "beta": 109.25}, "sites": [["Mg", "2e", 0.023, 0.25, 0.1783], ["Mg", "2e", 0.6297, 0.25, 0.4024], ["Ag", "2e", 0.088, 0.25, 0.6222], ["Ga", "2e", 0.6622, 0.25, 0.8002], ["Al", "2e", 0.3489, 0.25, 0.9682]]}}, "values": {"formation_energy_eV_per_atom": -0.116, "energy_above_hull_meV_per_atom": 45, "cohesive_energy_eV_per_atom": 2.66, "band_gap_eV": 0.0, "states_at_fermi_level_per_eV_per_atom": 0.25, "unenhanced_sommerfeld_coefficient_mJ_per_K2_per_mol_of_atoms": 0.58, "density_g_per_cm3": 4.44, "volume_Å3_per_atom": 18.92, "magnetic_order": "none", "dimensions_of_bonding": 3, "is_polar": false, "nearest_neighbours_Å": {"Ag–Al": 2.56, "Ga–Al": 2.64, "Mg–Ag": 2.82}, "neighbours": {"Mg1": "3 Ag (2 at 2.83 and 1 at 3.02 Å), 3 Al (1 at 2.97 and 2 at 3.12 Å), 3 Ga (2 at 2.98 and 1 at 3.06 Å) and 2 Mg at 3.42 Å", "Mg2": "3 Ag (2 at 2.82 and 1 at 2.88 Å), 3 Ga (1 at 2.83 and 2 at 2.85 Å), 1 Al at 3.09 Å and 2 Mg at 3.22 Å", "Ag": "1 Al at 2.56 Å, 2 Ag at 2.74 Å and 6 Mg at 2.82 to 3.02 Å", "Ga": "3 Al (2 at 2.64 and 1 at 2.71 Å) and 6 Mg at 2.83 to 3.06 Å", "Al": "1 Ag at 2.56 Å, 3 Ga (2 at 2.64 and 1 at 2.71 Å), 2 Al at 2.89 Å and 4 Mg (1 at 2.97, 1 at 3.09 and 2 at 3.12 Å)"}, "shortest_distances_of_other_pairs_Å": {"Ag–Ga": 3.31}, "lowest_mixture_of_other_formulas": [{"formula": "MgAgAl", "space_group": "Cmcm", "share_of_atoms": 0.6, "formation_energy_eV_per_atom": -0.153, "structure_is_from": "our own calculations"}, {"formula": "MgGa", "space_group": "Cmcm", "share_of_atoms": 0.4, "formation_energy_eV_per_atom": -0.173, "structure_is_by_analogy": true}], "energy_above_that_mixture_meV_per_atom": 45}, "notes_on_the_results": {"notes": ["The formation energy is relative to hcp Mg, fcc Ag, α-Ga and fcc Al.", "No moments survive from a start with parallel spins."]}, "run_times": {"relaxation_and_ground_state": ["The learned potential PET-MAD, first guess at the structure, which DFT may not use (10 atoms): 10 s on 4 vCPUs (Intel Xeon).", "r²SCAN single point, 2 runs (10 atoms): 12 s (180 k-points, light settings) and 23 s (48 k-points, spin-polarised) on 4 vCPUs (Intel Xeon).", "r²SCAN single point, 2 runs (10 atoms): 6 s (180 k-points, spin-polarised, light settings) and 9 s (480 k-points) on 16 vCPUs (AMD EPYC).", "r²SCAN relaxation, 2 runs (10 atoms): 9 s (210 k-points, 5 steps) and 29 s (480 k-points, 8 steps) on 16 vCPUs (AMD EPYC).", "r²SCAN single point with band energies (10 atoms, 240 k-points, bands at 356 k-points): 11 s on 16 vCPUs (AMD EPYC).", "Together these used 20 vCPU-minutes."]}}